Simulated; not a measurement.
{"material": "amorphous In₇₆Sn₁₇Hf₇ oxide", "nominal_atomic_percent": {"Hf": 2.67, "In": 29.01, "O": 61.83, "Sn": 6.49}, "how_its_cells_were_made": "The learned potential PET-MAD-S 1.6 cooled 6 melts of about 99 atoms (starting temperature 3300 to 3600 K) at 72 to 660 K/ps, with its pressure corrected to DFT's, to 45% of their starting temperature, and then to 300 K in a few ps. VASP, in r²SCAN+rVV10 without spin, then relaxed each glass's atoms and volume at 0 K. Springs kept the hot anions from pairing. So fast a quench leaves more disorder than a real glass has, and the composition may really crystallise or unmix.", "cell": "Number 5 of 6. One cell's values scatter about the glass's.", "atoms_in_the_cell": {"Hf": 2, "In": 30, "O": 63, "Sn": 7}, "structure": {"method": "A learned potential's quench, last relaxed in r²SCAN+rVV10 by our DFT code.", "cubic_cell_side_angstrom": 11.044, "positions_angstrom": {"Hf": [[0.98, 2.65, 3.73], [1.93, 8.66, 7.26]], "In": [[5.43, 1.41, 3.99], [7.12, 4.42, 8.51], [6.28, 9.64, 10.17], [8.33, 0.39, 2.08], [8.14, 3.74, 1.23], [0.98, 4.18, 0.59], [4.8, 10.11, 7.05], [7.59, 9.97, 4.92], [3.37, 1.86, 1.01], [10.31, 8.9, 2.27], [2.43, 1.02, 6.55], [4.06, 4.38, 3.14], [10.61, 2.25, 8.22], [2.71, 10.13, 10.21], [5.02, 10.08, 1.85], [10.41, 0.1, 5.44], [7.28, 1.44, 7.07], [4.42, 3.18, 6.56], [1.8, 5.1, 5.75], [10.29, 5.62, 2.91], [2.23, 3.94, 8.8], [7.66, 7.86, 7.79], [4.53, 6.64, 8.13], [7.68, 5.85, 5.32], [9.97, 9.4, 9.47], [10.5, 5.75, 7.99], [2.73, 7.29, 2.28], [4.67, 7.61, 4.84], [10.24, 7.75, 5.75], [5.09, 4.38, 0.1]], "O": [[0.83, 5.51, 9.71], [8.4, 7.6, 1.74], [8.43, 4.75, 3.42], [8.65, 10.8, 6.6], [0.99, 9.11, 9.22], [3.11, 2.26, 8.03], [1.14, 0.62, 4.15], [0.14, 2.56, 1.81], [10.39, 7.44, 3.7], [3.17, 6.1, 4.16], [4.48, 10.89, 11.04], [7.66, 2.3, 2.67], [1.35, 6.13, 1.27], [0.56, 4.59, 4.09], [8.74, 5.61, 9.25], [6.75, 0.22, 8.75], [9.06, 2.0, 0.46], [4.59, 5.92, 1.71], [9.29, 10.29, 3.7], [9.91, 0.43, 9.59], [6.52, 10.76, 3.08], [2.76, 7.42, 8.92], [5.45, 5.41, 9.47], [2.67, 8.43, 0.44], [7.13, 5.56, 0.67], [1.34, 8.94, 2.79], [9.85, 5.06, 0.92], [7.71, 3.84, 6.05], [0.53, 4.0, 7.44], [3.95, 8.79, 3.21], [5.96, 2.86, 7.85], [7.24, 0.01, 0.34], [3.02, 3.72, 10.76], [9.79, 7.9, 7.98], [5.73, 8.65, 8.4], [8.05, 8.38, 9.93], [0.4, 9.37, 6.03], [8.13, 8.03, 5.68], [8.58, 2.53, 8.44], [5.76, 8.43, 0.85], [4.65, 1.0, 6.01], [0.47, 2.74, 10.06], [3.08, 10.31, 8.17], [10.1, 10.6, 1.14], [5.73, 9.33, 5.43], [6.53, 6.17, 7.14], [5.02, 2.96, 1.68], [3.74, 0.51, 2.85], [3.4, 4.96, 7.21], [7.28, 1.29, 5.02], [3.72, 7.86, 6.61], [1.81, 0.59, 0.34], [1.04, 6.82, 6.72], [10.53, 7.87, 0.02], [6.26, 6.65, 3.9], [9.63, 5.78, 6.09], [6.9, 3.2, 10.53], [0.45, 0.89, 7.04], [2.44, 3.29, 2.39], [2.83, 10.08, 5.71], [5.19, 3.42, 4.56], [2.38, 2.96, 5.26], [10.14, 2.15, 4.61]], "Sn": [[8.84, 6.68, 10.98], [1.41, 7.3, 10.43], [6.44, 6.93, 1.94], [10.93, 1.2, 0.27], [8.36, 2.96, 4.44], [7.79, 1.42, 10.04], [2.44, 10.21, 3.77]]}}, "density": {"method": "The volume that VASP's r²SCAN+rVV10 gave after the learned potential's quench.", "known_error": "It was 4% from the measured density (root mean square) in 45 oxide glasses and dense films.", "g_per_cm3": 6.95}, "thermal_conductivity": {"method": "Calculated by the harmonic theory of Allen and Feldman, in r²SCAN+rVV10 without spin, by our plane-wave PAW DFT code. That relaxed the cell's atoms again at its volume, to 0.003 eV/Å, and found its force constants by perturbation theory, at 500 eV and Γ. They were interpolated to 4×4×4 wavevectors, with the long-ranged forces of the Born charges. A mode's diffusivity sums its couplings to the others by the heat flux, and we gave that sum's delta function a Gaussian's standard deviation of 0.98 meV, which is four spacings of the lower half of the modes. The modes have Bose–Einstein statistics, and the structure is frozen at every temperature. Anharmonicity, the long free paths of sound waves, any electrons' heat and a film's interfaces are left out.", "known_error": "It usually reads low, and it failed its check on films. For about 55 bulk oxide glasses at room temperature, it gave a median 0.8 of the measured value, and 0.65 to 1.1 for eight in ten. About a quarter of those were measured as diffusivities, which we multiplied by our own heat capacities. For 19 oxide and nitride films the median was 0.8 too, but that range was 0.5 to 1.6, and it predicted the changes between one laboratory's films no better than assuming none. In–Zn and In–Ga–Zn oxides read 0.45 to 0.75, and no oxide of Hf or Zr could be checked. Other temperatures are nearly unchecked, and the cold values can be much lower still, as Si₃N₄'s was at 100 K.", "at_300_k_w_per_m_k": 0.803, "along_x_y_and_z_at_300_k_w_per_m_k": [0.82, 0.765, 0.823], "by_temperature_w_per_m_k": {"100 K": 0.449, "150 K": 0.592, "200 K": 0.69, "250 K": 0.757, "300 K": 0.803, "400 K": 0.858, "500 K": 0.888, "600 K": 0.905}}, "dielectric_response": {"method": "Perturbation theory in r²SCAN+rVV10 by our DFT code, on a shifted 2×2×2 mesh, with the ions' part from the harmonic modes at Γ. One soft mode can dominate that part in a cell.", "known_error": "These weren't themselves checked against measurements. In 356 oxide cells both constants were a median 2% above those of a method in VASP, whose static constant erred by about 25% against measured oxides. That one was 1.6 to 1.8 times too high for five of nine films with much La or Zr, and only 0.4 to 0.6 of the four highest measured constants, those of Nb₂O₅, SrTa₂O₆, LaLuO₃ and a bismuth borate.", "electronic_dielectric_constant": 4.45, "static_dielectric_constant": 21.2, "mean_born_charges_e": {"Hf": 5.01, "In": 3.3, "O": -2.17, "Sn": 3.95}}, "notes_on_the_results": {"remarks": ["3 of the 6 melts showed Bragg peaks at first, and ended amorphous only when cooled again, faster."]}, "run_times": ["r²SCAN+rVV10 relaxation, perturbation theory with a field and Allen–Feldman sums in our DFT code (102 atoms): 686 s on 16 vCPUs (AMD EPYC)."]}